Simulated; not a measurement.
{"conductor": "Mo (bcc)", "grain_boundary": "asymmetric 21.8° boundary (1 -5 3)/(1 -17 5) (Σ21)", "series": ["Asymmetric high-angle grain boundaries in Mo (bcc)", "The asymmetric 21.8° boundary (1 -5 3)/(1 -17 5) (Σ21) in cubic conductors"], "method_of_the_energies": "Plane-wave PAW DFT in our DFT code, at 0 K, without vibrations or spin–orbit coupling. The periodic cell has 335 atoms, and two boundaries about 15 Å apart, which an inversion makes alike. r²SCAN relaxed its atoms (to 0.015 eV/Å, on a coarser mesh, and without the program's test for saddles) and its third vector. The energies are single points on a mesh of 12 k-points in the whole zone, in a single layer along the normal, with a Gaussian smearing of 0.15 eV extrapolated to none, and with the search for lower electronic states on. Those in PBEsol and RPBE are on r²SCAN's structures, scaled evenly to each method's own bulk volume. The plane waves fade out smoothly around 450 eV in r²SCAN, 450 eV in PBEsol and 450 eV in RPBE. The boundary's energy is the excess over the perfect crystal, on the same k-points in the plane, so that much of their error cancels.", "method_of_the_resistance": "Landauer transmission at zero bias between two semi-infinite perfect crystals, from plane-wave PAW DFT in our DFT code, in r²SCAN, PBEsol and LAK (the meta-GGA of Lebeda, Aschebrock and Kümmel), all on one structure. The junction's potential comes from a slab of 505 atoms, with about 15 Å or more of each crystal, k-points that span 38 Å or more, a Gaussian smearing of 0.1 eV and no search for lower electronic states. Each crystal's potential comes from a bulk run of its own. The plane waves fade out smoothly around 450 eV in r²SCAN, 300 eV in PBEsol and 570 eV in LAK. The conductance per area, G, is averaged over the electrons' energies at 300 K, with the atoms at rest, and is summed over 42 inequivalent k-points in r²SCAN, on a fixed mesh of 10×8. With G₁ and G₂ the perfect crystals' ballistic conductances, the specific resistance is 1/G − (1/G₁ + 1/G₂)/2, a formula that takes the arriving electrons' directions to be randomised. 1 fΩ m² is 10⁻¹⁵ Ω m². The junction is one boundary of the periodic cell, cut midway to the next on each side, and not relaxed again. The program's second, refined self-consistent run was left out.", "structure_found_by": "Learned potentials only proposed the structures. 2 independent searches, and one more from their best, made 1,335 trials on the learned NEP89 and PET-MAD-XS, many with annealing, that varied the grains' slide and the boundary's number of atoms. The learned PET-MAD ranked the best. r²SCAN relaxed 5 candidates, and this is the lowest that ended soundly, as the relaxation's mesh ranked them. No larger repeat was tried, and the search kept the boundary to a layer about 10 Å thick.", "tests": "These tests began from our usual meshes, which have a single layer of k-points along the normal. We tested one randomly drawn high-angle boundary in each of nine conductors, in r²SCAN. Grains about 1.7 times as thick changed the energy by at most 3%. Outside MoSi2, they changed the resistance by 4% in Cu and by under 2% in the rest. In six, 18 Å of each crystal in place of 11, and a finer sum over k-points, each changed the resistance by under 1%. MoSi2's changed by 7% with a longer slab and by 2% with a finer sum. Searches twice as long, from other seeds, changed the energy by at most 1.9% for eight boundaries in elemental metals and eight in compounds, but two of their resistances by 5 and 9%. For one boundary each in CoAl, RhAl, IrAl, NiSi and NiSi2, 22 Å of each crystal in place of 15 changed the resistance by at most 0.4%, though a crystal's potential had strayed by up to 0.5 eV. On 15 ordered grain boundaries in 11 conductors, 25 Å of each crystal in the slab changed the resistance by at most 0.5%. As a second code, SIESTA with TBtrans repeated 21 of our smaller general boundaries and faults in PBEsol, on the same structures and by the same formula. Of those, 9 had guests, and all were drawn at random. Our DFT code's whole resistance differed from SIESTA's by a median 0.9%, and by at most 19%.", "lab_check": "This method missed its lab check. As a share of what measured polycrystals show for each boundary crossed, which is itself uncertain by up to twofold, the median resistance of three to five clean general boundaries was about 110% in Al, 30% in Cu and 30% in Ni. Against less certain measurements it was about 110% in Ag, 50% in Au and 90% in Mo. In Zn the search gave too few boundaries to compare. Earlier studies by this method missed too, as real boundaries in bulk metals resisted more than the calculated ones. These energies haven't been compared with measurements.", "geometry": {"chosen": "At random, from the boundaries with unlike planes on the two sides that fit a small periodic cell, are turned by over 15° and lie over 10° from a symmetric one, leaving out those near Σ3 to Σ11. It stands for a general boundary, but isn't a draw from a real film's.", "lower grain": {"plane": "(1 -5 3)", "along_x": "[-1 -2 -3]"}, "upper grain": {"plane": "(1 -17 5)", "along_x": "[-2 -1 -3]"}, "disorientation_deg": 21.8, "that_smallest_equivalent_rotation's_axis_from_the_boundary's_normal_deg": 47, "sigma": 21, "largest_strain_of_either_grain_in_the_plane_percent": 0.0, "r²SCAN_lattice_constants_A": [3.151, 3.151, 3.151]}, "doubts": ["Some of these results are doubtful; see the notes after them."], "energy_J_m2": {"r²SCAN": 2.13, "PBEsol": 2.07, "RPBE": 1.91}, "resistance": {"r²SCAN": {"specific_resistance_fOhm_m2": 0.845, "conductance_per_fOhm_m2": 0.5994, "perfect_crystal's_ballistic_conductance_per_fOhm_m2": {"lower grain": 1.2, "upper grain": 1.23}, "percent_of_channels_reflected": {"lower grain": 49.9, "upper grain": 51.4}, "percent_that_must_reflect_for_want_of_a_channel_at_the_same_wavevector_of_this_cell": {"lower grain": 1.0, "upper grain": 4.0}, "change_in_the_resistance_on_every_other_k_point_percent": 0.7}, "PBEsol": {"specific_resistance_fOhm_m2": 0.808, "conductance_per_fOhm_m2": 0.6233, "perfect_crystal's_ballistic_conductance_per_fOhm_m2": {"lower grain": 1.24, "upper grain": 1.27}, "percent_of_channels_reflected": {"lower grain": 49.8, "upper grain": 51.0}, "percent_that_must_reflect_for_want_of_a_channel_at_the_same_wavevector_of_this_cell": {"lower grain": 1.0, "upper grain": 4.0}, "change_in_the_resistance_on_every_other_k_point_percent": 1.2}, "LAK": {"specific_resistance_fOhm_m2": 0.893, "conductance_per_fOhm_m2": 0.5727, "perfect_crystal's_ballistic_conductance_per_fOhm_m2": {"lower grain": 1.15, "upper grain": 1.19}, "percent_of_channels_reflected": {"lower grain": 50.4, "upper grain": 51.9}, "percent_that_must_reflect_for_want_of_a_channel_at_the_same_wavevector_of_this_cell": {"lower grain": 2.0, "upper grain": 4.0}, "change_in_the_resistance_on_every_other_k_point_percent": 0.2}}, "its_range_across_methods_as_percent_of_their_mean": 10.0, "resistivity_that_one_such_boundary_across_a_line_every_10_nm_would_add_uOhm_cm": {"r²SCAN": 8.45, "PBEsol": 8.08, "LAK": 8.93}, "resistance_over_that_of_a_wall_that_scatters_every_electron_at_random": {"r²SCAN": 1.0, "PBEsol": 1.0, "LAK": 1.0}, "copper_by_the_same_methods": {"of": "the same boundary", "specific_resistance_fOhm_m2": {"r²SCAN": 0.137, "PBEsol": 0.137, "LAK": 0.141}, "this_one's_over_that": {"r²SCAN": 6.2, "PBEsol": 5.9, "LAK": 6.3}}, "another_form_of_this_boundary": {"about": "In r²SCAN, the next form, as the relaxation's mesh ranked them.", "energy_J_m2": 2.14, "specific_resistance_fOhm_m2": 0.87}, "the_boundary": {"about": "In r²SCAN, against the perfect crystal with as many atoms. An atom is disturbed if its dozen or so nearest neighbours lie, as a root mean square, over 0.27 Å from their places on either side.", "repeat's_area_A2": 176.2, "excess_volume_A3_per_A2": 0.18, "disturbed_atoms_per_nm2": 34.6, "thickness_of_their_layer_A": 6.2, "change_in_pairs_within_3.8_A_per_nm2": {"Mo–Mo": -5.7}, "shortest_distances_A": {"Mo–Mo": {"here": 2.41, "in_the_bulk": 2.73}}, "roomiest_hole's_distance_to_its_atoms_A": {"here": 2.19, "in_the_bulk": 1.76}}, "structure": {"repeat_in_the_plane_A": [[11.7891, 0.0, 0.0], [5.8946, 14.9454, 0.0]], "lower_crystal": {"fills_the_heights_below_A": 0.0, "vectors_A": [[-5.8945, 4.9818, 0.0], [-5.8946, -4.9818, 0.0], [2.5262, -0.9964, 0.2663]], "atoms_A": [["Mo", 4.631, 5.48, -0.133]]}, "atoms_between_A": [["Mo", 13.023, 9.481, 0.087], ["Mo", 7.156, 14.447, 0.144], ["Mo", 7.202, 4.481, 0.159], ["Mo", 3.761, 8.462, 0.337], ["Mo", 9.661, 13.452, 0.407], ["Mo", 9.73, 3.494, 0.448], ["Mo", 12.16, 12.459, 0.604], ["Mo", 6.313, 7.465, 0.632], ["Mo", 12.255, 2.502, 0.759], ["Mo", 14.689, 11.456, 0.817], ["Mo", 8.871, 6.477, 0.961], ["Mo", 2.98, 1.496, 1.034], ["Mo", 5.426, 10.455, 1.088], ["Mo", 5.468, 0.497, 1.226], ["Mo", 11.406, 5.494, 1.293], ["Mo", 13.891, 14.45, 1.387], ["Mo", 7.969, 9.462, 1.419], ["Mo", 2.134, 4.477, 1.597], ["Mo", 16.399, 13.455, 1.639], ["Mo", 10.5, 8.476, 1.751], ["Mo", 4.627, 3.468, 1.828], ["Mo", 7.139, 12.451, 1.938], ["Mo", 7.211, 2.489, 1.99], ["Mo", 13.01, 7.476, 2.022], ["Mo", 9.639, 11.462, 2.252], ["Mo", 3.754, 6.452, 2.275], ["Mo", 9.747, 1.514, 2.285], ["Mo", 12.12, 10.468, 2.481], ["Mo", 6.357, 5.454, 2.481], ["Mo", 0.463, 0.508, 2.547], ["Mo", 14.652, 9.472, 2.68], ["Mo", 8.939, 4.498, 2.861], ["Mo", 8.865, 14.45, 2.886], ["Mo", 5.413, 8.456, 2.93], ["Mo", 11.296, 13.453, 3.058], ["Mo", 13.845, 12.478, 3.147], ["Mo", 11.421, 3.506, 3.174], ["Mo", 8.013, 7.471, 3.313], ["Mo", 4.57, 11.465, 3.42], ["Mo", 2.141, 2.45, 3.513], ["Mo", 7.216, 0.527, 3.722], ["Mo", 7.084, 10.429, 3.739], ["Mo", 10.54, 6.523, 3.743], ["Mo", 4.613, 1.46, 3.773], ["Mo", 13.02, 5.476, 4.046], ["Mo", 15.617, 14.481, 4.046], ["Mo", 9.576, 9.473, 4.164], ["Mo", 6.305, 13.413, 4.252], ["Mo", 6.447, 3.438, 4.27], ["Mo", 3.702, 4.454, 4.351], ["Mo", 12.061, 8.545, 4.484], ["Mo", 14.601, 7.483, 4.586], ["Mo", 5.515, 6.379, 4.679], ["Mo", 8.749, 12.454, 4.695], ["Mo", 9.007, 2.524, 4.709], ["Mo", 13.825, 10.59, 4.949], ["Mo", 11.139, 11.466, 4.964], ["Mo", 11.384, 1.378, 5.041], ["Mo", 8.055, 5.475, 5.217], ["Mo", 4.492, 9.435, 5.244], ["Mo", 13.059, 13.598, 5.426], ["Mo", 2.129, 0.331, 5.434], ["Mo", 6.961, 8.406, 5.61], ["Mo", 10.634, 4.679, 5.739], ["Mo", 10.51, 14.456, 5.756], ["Mo", 15.43, 12.619, 5.769], ["Mo", 12.965, 3.158, 5.869], ["Mo", 6.104, 11.291, 6.057], ["Mo", 6.663, 1.369, 6.062], ["Mo", 9.404, 7.596, 6.169], ["Mo", 5.602, 4.114, 6.46], ["Mo", 8.45, 10.522, 6.568], ["Mo", 3.498, 2.303, 6.704], ["Mo", 4.158, 6.69, 6.711], ["Mo", 11.871, 7.021, 6.749], ["Mo", 9.49, 0.62, 6.753], ["Mo", 5.804, 13.747, 6.792], ["Mo", 13.961, 8.869, 6.799], ["Mo", 12.795, 11.69, 7.076], ["Mo", 8.206, 3.479, 7.109], ["Mo", 13.662, 5.177, 7.139], ["Mo", 10.733, 9.717, 7.181], ["Mo", 6.804, 6.287, 7.438], ["Mo", 8.391, 13.032, 7.564], ["Mo", 5.176, 8.881, 7.733], ["Mo", 0.873, 0.856, 7.807], ["Mo", 15.315, 11.255, 7.808], ["Mo", 10.851, 3.125, 7.882], ["Mo", 13.336, 14.254, 7.955], ["Mo", 9.317, 5.796, 8.178], ["Mo", 5.749, 1.886, 8.233], ["Mo", 4.202, 4.587, 8.429], ["Mo", 7.794, 8.555, 8.469], ["Mo", 10.855, 12.5, 8.633], ["Mo", 14.321, 7.18, 8.645], ["Mo", 6.05, 11.212, 8.689], ["Mo", 3.354, 0.259, 8.69], ["Mo", 12.708, 9.744, 8.794], ["Mo", 15.945, 13.82, 8.828], ["Mo", 1.7, 2.944, 8.975], ["Mo", 8.338, 1.559, 9.008], ["Mo", 11.799, 5.471, 9.161], ["Mo", 6.758, 4.238, 9.27], ["Mo", 10.217, 8.106, 9.327], ["Mo", 5.157, 6.891, 9.532], ["Mo", 8.523, 10.843, 9.55], ["Mo", 15.226, 9.494, 9.698], ["Mo", 6.771, 13.556, 9.715], ["Mo", 13.506, 12.189, 9.824], ["Mo", 10.918, 1.232, 9.868], ["Mo", 11.733, 14.803, 9.931], ["Mo", 9.271, 3.857, 10.096], ["Mo", 4.169, 2.551, 10.117], ["Mo", 2.526, 5.19, 10.324], ["Mo", 7.663, 6.545, 10.363], ["Mo", 12.635, 7.805, 10.525], ["Mo", 10.958, 10.51, 10.571], ["Mo", 5.994, 9.209, 10.591], ["Mo", 9.252, 13.193, 10.664], ["Mo", 16.046, 11.866, 10.728], ["Mo", 1.673, 0.903, 10.859], ["Mo", 14.321, 14.507, 10.881], ["Mo", 11.787, 3.525, 11.051], ["Mo", 6.75, 2.225, 11.098], ["Mo", 10.133, 6.167, 11.269], ["Mo", 5.1, 4.88, 11.319], ["Mo", 8.479, 8.852, 11.48], ["Mo", 3.426, 7.531, 11.517], ["Mo", 6.782, 11.528, 11.649], ["Mo", 13.51, 10.196, 11.659], ["Mo", 11.784, 12.836, 11.736], ["Mo", 16.861, 14.184, 11.805], ["Mo", 4.194, 0.545, 11.888], ["Mo", 9.28, 1.882, 11.995], ["Mo", 2.523, 3.202, 12.101], ["Mo", 7.622, 4.536, 12.225], ["Mo", 12.635, 5.84, 12.3], ["Mo", 5.954, 7.199, 12.453], ["Mo", 10.961, 8.51, 12.46], ["Mo", 9.278, 11.186, 12.591], ["Mo", 4.258, 9.872, 12.612], ["Mo", 7.591, 13.845, 12.751], ["Mo", 14.342, 12.527, 12.762], ["Mo", 6.748, 0.226, 12.912], ["Mo", 11.799, 1.548, 12.942], ["Mo", 5.071, 2.878, 13.116], ["Mo", 10.126, 4.194, 13.155], ["Mo", 3.394, 5.526, 13.317], ["Mo", 8.458, 6.854, 13.364], ["Mo", 13.495, 8.186, 13.483], ["Mo", 6.777, 9.527, 13.552], ["Mo", 11.8, 10.853, 13.597], ["Mo", 5.08, 12.196, 13.709], ["Mo", 10.105, 13.507, 13.75], ["Mo", 15.177, 14.849, 13.887], ["Mo", 2.529, 1.217, 13.932], ["Mo", 7.605, 2.551, 14.092], ["Mo", 12.638, 3.86, 14.135], ["Mo", 5.93, 5.201, 14.303], ["Mo", 10.96, 6.517, 14.323], ["Mo", 4.247, 7.861, 14.481], ["Mo", 9.28, 9.184, 14.487], ["Mo", 14.342, 10.526, 14.624], ["Mo", 7.587, 11.847, 14.65], ["Mo", 12.647, 13.184, 14.76], ["Mo", 5.905, 14.51, 14.84], ["Mo", 5.069, 0.889, 14.94], ["Mo", 10.124, 2.214, 15.043]], "upper_crystal": {"fills_the_heights_above_A": 15.088, "vectors_A": [[11.7891, 0.0, 0.0], [5.8946, 14.9454, 0.0], [5.0525, 1.3285, 0.0888]], "atoms_A": [["Mo", -1.666, 2.214, 15.043]]}}, "notes_on_the_results": {"doubts": ["In PBEsol: a crystal's potential in the slab strays from its bulk's by over 0.15 eV somewhere, so the slab may be too short."]}, "run_times": ["r²SCAN relaxation of the bulk, in our DFT code (1 atoms): 6 s on 16 vCPUs (AMD EPYC).", "search for the boundary's low forms, on the learned potentials NEP89, PET-MAD-XS and PET-MAD, 3 runs: 2,863 to 2,924 s each on 32 vCPUs (AMD EPYC).", "r²SCAN relaxation of a form of the boundary, in our DFT code, 5 runs (333 to 366 atoms): 526 to 1,561 s each on 32 vCPUs (AMD EPYC, AMD EPYC 9755).", "r²SCAN single points of the grains' perfect crystals, in our DFT code (1 atoms): 10 s on 16 vCPUs (Intel Xeon).", "r²SCAN single point of the bicrystal, in our DFT code, 2 runs (335 to 366 atoms): 167 to 197 s each on one H100.", "r²SCAN single points of the grains' perfect crystals, in our DFT code (1 atoms): 22 s on one H100.", "PBEsol relaxation of the bulk, in our DFT code (1 atoms): 7 s on 16 vCPUs (AMD EPYC).", "PBEsol single point of the bicrystal, in our DFT code (335 atoms): 95 s on one H100.", "PBEsol single points of the grains' perfect crystals, in our DFT code (1 atoms): 12 s on one H100.", "RPBE relaxation of the bulk, in our DFT code (1 atoms): 9 s on 16 vCPUs (AMD EPYC).", "RPBE single point of the bicrystal, in our DFT code (335 atoms): 97 s on one H100.", "RPBE single points of the grains' perfect crystals, in our DFT code (1 atoms): 11 s on one H100.", "r²SCAN transmission in our DFT code, 2 runs (505 to 520 atoms): 1,204 to 1,224 s each on one H100.", "PBEsol transmission in our DFT code (505 atoms): 684 s on one H100.", "LAK transmission in our DFT code (505 atoms): 2,332 s on one H100."]}